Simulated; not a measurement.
{"formula": "AgCl", "space_group": "Fm-3m", "property": "relaxed structure and ground state", "method": {"name": "RPBE", "program": "dft", "in_general": "The crystal is relaxed with density functional theory in a plane-wave PAW code, using RPBE, a GGA functional, with spin. DFT starts from a learned potential's guess (PET-MAD or PET-OMat) where that lies near the starting structure, and from the starting structure too where the guess goes far. A few collinear magnetic orders are tried wherever a moment survives, and the relaxation keeps the starting symmetry unless such an order lowers it. All this is at 0 K, for perfectly ordered crystals, without zero-point energy, spin–orbit coupling, a Hubbard U or long-range dispersion forces."}, "structure": {"cell": {"a": 5.768}, "sites": [["Ag", "4a", 0, 0, 0], ["Cl", "4b", 0.5, 0.5, 0.5]], "relaxed_in": "RPBE", "starting_structure": "a measured one from the Crystallography Open Database", "before_relaxation": {"space_group": "Fm-3m", "cell": {"a": 5.546}, "sites": [["Ag", "4a", 0, 0, 0], ["Cl", "4b", 0.5, 0.5, 0.5]]}}, "values": {"volume_Å3_per_atom": 23.98, "density_g_per_cm3": 4.96, "formation_energy_eV_per_atom": -0.425, "band_gap_eV": 1.17, "least_direct_gap_eV": 2.85, "magnetic_order": "none"}, "measured": ["Measured at an unlisted temperature: a = 5.546 Å (Hull and Keen, Physical Review B, 1999; COD 9011666). The relaxed volume is 12.5% larger."], "notes_on_the_results": {"notes": ["Relaxed AgCl: space group Fm-3m, 2 atoms in the primitive cell, 23.98 Å³ per atom, 4.96 g/cm³", "Neighbours: Ag has 6 Cl at 2.88 Å [AgCl₆ octahedron]. Cl has 6 Ag at 2.88 Å.", "Formation energy: −0.425 eV per atom, from fcc Ag (space group Fm-3m) and Cl₂ molecules.", "Magnetism: no moments. No lower state came from starting with parallel or opposed spins.", "Band gap (RPBE): 1.17 eV, indirect, from L to Γ. The least direct gap is 2.85 eV, at a point near k = (0.1, 0.09, 0). Here k is in the reciprocal axes of the conventional cell."]}, "run_times": {"this_calculation": ["RPBE single point, 5 runs: from 1 s (4 atoms, 64 k-points, spin-polarised, light settings) to 3 s (2 atoms, 6×6×6 k-mesh, spin-polarised) on 4 vCPUs, summing to 8 s.", "RPBE relaxation (2 atoms, 6×6×6 k-mesh, 5 steps): 5 s on 4 vCPUs (Intel Xeon).", "RPBE single point with band energies, 5 runs (2 atoms, 6×6×6 k-mesh): from 1 s (bands at 52 k-points) to 8 s (bands at 15 k-points) on 4 vCPUs (Intel Xeon), summing to 13 s.", "Together these used 1.7 vCPU-minutes."]}}